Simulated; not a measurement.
{"formula": "CuAl2", "space_group": "I4/mcm", "property": "dilute substitutional solute", "of": {"solute": "Ga"}, "method": {"name": "r²SCAN supercell, relaxed in a fixed cell and corrected for its strain", "program": "dft", "known_error": "In pure non-magnetic metals, plain r²SCAN missed 22 measured heats of solution by 0.13 eV on average and up to 0.5, 32 changes of volume by 0.6 Å³ and up to 3.8, with transition metals' the worst, and 18 bindings with a vacancy by 0.07 eV and up to 0.2, and all three heats at saturation were 0.3 to 0.7 eV too high; no compound was checked."}, "notes": ["One atom of Ga took the place of one of Al or Cu in a supercell of 48 atoms that repeats every 9.6 Å, and the atoms were relaxed in the fixed cell. Each of two unlike sites was calculated.", "No site between the atoms was calculated. Each relaxation kept its starting symmetry, so a lower form with less would have been missed. Zero-point motion and the entropy of vibrations are left out.", "In a compound the vacancy that binds most strongly may be a rare one, and the commonest may bind much less, or be repelled.", "The remaining notes are on the crystal's structure and ground state.", "A real form can lie above another if it is made at high pressure or temperature. DFT can also misrank two forms, as r²SCAN puts rutile above anatase, and hcp Co above bcc."], "values": {"replaces": "Al", "heat_of_solution_from_its_element_eV": 0.24, "chemical_potential_of_the_replaced_atom_for_that_heat_from_its_element_eV": 0.0, "heat_of_solution_at_saturation_eV": 0.39, "change_of_volume_Å3_per_solute_atom": 0.7, "strongest_binding_with_a_neighbouring_vacancy_eV": 0.09, "that_vacancy_is_of": "Cu"}, "structure": {"cell": {"a": 5.997, "c": 4.805}, "sites": [["Cu", "4a", 0, 0, 0.25], ["Al", "8h", 0.1594, 0.6594, 0]], "relaxed_in": "r²SCAN", "starting_structure": "a measured one from the Crystallography Open Database"}, "ground_state": {"method": "r²SCAN", "program": "dft", "energy_above_hull_meV_per_atom": 52, "magnetic_order": "none"}, "notes_on_the_results": {"notes": ["Its heat of solution on Al is 0.24 eV, counted from α-Ga (space group Cmce). That is for the growth of the host that favours the solute most, with a chemical potential, counted from the element at 0 K, of 0.00 eV for Al, in equilibrium with solid Cu₂Al₃ from the Materials Project. It would be 0.31 eV on Cu, in the growth that favours each. At saturation the heat on Al is 0.39 eV, with chemical potentials, counted from the elements at 0 K, of −0.16 eV for Ga and 0.00 eV for Al, in equilibrium with solid Cu₂GaAl₃ from OQMD. The higher that is, the less dissolves.", "Relaxing moves the nearest atoms: 4 Cu by under 0.01 Å on average; 3 Al by 0.02 Å inwards on average. By the cell's stress and the host's bulk modulus, each atom of Ga would swell the crystal by 0.7 Å³, or 5% of a mean atom's volume. No moment was put on the solute.", "Its binding energy with a vacancy of Cu at 2.56 Å is 0.09 eV, so they attract. There the Ga moves 0.10 Å towards the empty site. With other neighbours it is 0.06 eV for Al at 3.07 Å, 0.06 eV for Al at 2.85 Å, 0.03 eV for Al at 3.19 Å and 0.03 eV for Al at 3.19 Å, and no more for the rest. Each is counted from the solute and the vacancy in cells of their own, with every cell corrected for its strain.", "The remaining notes are on the crystal's structure and ground state.", "The crystal lies 52 meV per atom above another structure of this formula, one from the Materials Project in space group Fm-3m."]}, "run_times": {"this_property": ["Choice of a supercell: 2 s on 16 vCPUs (Intel Xeon).", "r²SCAN single point, 3 runs (6 atoms, 12×12×12 k-mesh): 9 to 13 s each on 4 vCPUs, summing to 32 s.", "r²SCAN single point, 20 runs: from 26 s (47 atoms, 3×3×3 k-mesh, spin-polarised) to 3.0 min (48 atoms, 6×6×6 k-mesh) on 16 vCPUs, summing to 24 min.", "r²SCAN relaxation in a fixed cell, 20 runs (3×3×3 k-mesh): from 16 s (48 atoms, 4 steps) to 49 s (48 atoms, 5 steps) on 16 vCPUs, summing to 9.1 min.", "Together these used 9.0 vCPU-hours.", "Its runs, timed or not, include those on the perfect crystal, but not any shared ones behind its elements' energies and its competing phases."]}}